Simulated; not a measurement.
{"formula": "Zn2InCr3S8", "space_group": "R-3m", "property": "relaxed structure and formation energy", "method": {"name": "r²SCAN", "program": "dft", "known_error": "On compounds other than oxides and halides in our tests, it missed measured formation enthalpies by 0.06 eV per atom and volumes by 1.6% on average. Its competing phases and elements may have used any of our builds. Put on one zero, their energies agreed within 0.13 meV per atom in nine of ten, but about one magnetic run in fifty ended in another state."}, "notes": ["A learned potential took the relaxation's first steps, and DFT finished it. No distortion of lower symmetry was looked for, except any that an order of spins or orbitals brings, so the crystal may be unstable against one.", "The hull is built from a list of measured and predicted phases of these elements, in the same method. Most of those were relaxed by a learned potential and then loosely by DFT, which in a few left the potential's cell as it was.", "In our tests the cohesive energies of 22 transition metals missed by 0.4 eV per atom on average, and a compound carries its elements' errors in proportion.", "A label such as S1 counts that element's sites, in the structure's order.", "Our list of phases has no other structure of this formula, so none was compared.", "Its gap is called direct or indirect in the zone of the magnetic cell, which is twice as large as the crystal's primitive cell and folds its bands.", "r²SCAN can choose the wrong magnetic order, or give one to a crystal that really has none."], "caution": "Some of these results are doubtful; see the notes after them.", "values": {"formation_energy_eV_per_atom": -0.989, "energy_above_hull_meV_per_atom": 22, "cohesive_energy_eV_per_atom": 3.81, "band_gap_eV": 1.75, "gap_is_direct": true, "least_direct_gap_eV": 1.75, "density_g_per_cm3": 4.16, "volume_Å3_per_atom": 18.78, "magnetic_order": "antiferromagnetic", "kind_of_order_is_decided_in_this_method": true, "net_moment_μB_per_formula_unit": 0.0, "dimensions_of_bonding": 3, "is_polar": false, "nearest_neighbours_Å": {"Zn–S": 2.33, "Cr–S": 2.42, "In–S": 2.57}, "neighbours": {"Zn": "4 S (3 at 2.33 and 1 at 2.39 Å) [ZnS₄ tetrahedron]", "In": "6 S at 2.57 Å [InS₆ octahedron, angles 84 to 96°]", "Cr": "6 S (4 at 2.42 and 2 at 2.45 Å) [CrS₆ octahedron, angles 85 to 95°]", "S1": "1 Zn at 2.39 Å and 3 Cr at 2.45 Å", "S2": "1 Zn at 2.33 Å, 2 Cr at 2.42 Å and 1 In at 2.57 Å"}, "shortest_distances_of_other_pairs_Å": {"Cr–Cr": 3.58, "In–Cr": 3.61}, "lowest_mixture_of_other_formulas": [{"formula": "ZnCr2S4", "space_group": "Fd-3m", "share_of_atoms": 0.75, "formation_energy_eV_per_atom": -1.072, "structure_is_from": "the Materials Project"}, {"formula": "In2S3", "space_group": "I4_1/amd", "share_of_atoms": 0.179, "formation_energy_eV_per_atom": -0.767, "structure_is_from": "the Materials Project"}, {"formula": "ZnS", "space_group": "F-43m", "share_of_atoms": 0.071, "formation_energy_eV_per_atom": -0.982, "structure_is_from": "the Materials Project"}], "energy_above_that_mixture_meV_per_atom": 22}, "structure": {"cell": {"a": 7.165, "c": 17.744}, "sites": [["Zn", "6c", 0, 0, 0.3758], ["In", "3a", 0, 0, 0], ["Cr", "9d", 0.5, 0, 0.5], ["S", "6c", 0, 0, 0.2409], ["S", "18h", 0.1593, 0.8407, 0.0922]], "relaxed_in": "r²SCAN", "before_relaxation": {"source": "a calculated one, made by putting other elements into a structure from the Materials Project or the Crystallography Open Database and relaxing it with the learned potential PET-OMat", "space_group": "R-3m", "cell": {"a": 7.189, "c": 17.869}, "sites": [["Zn", "6c", 0, 0, 0.3753], ["In", "3a", 0, 0, 0], ["Cr", "9d", 0.5, 0, 0.5], ["S", "6c", 0, 0, 0.2396], ["S", "18h", 0.1588, 0.8412, 0.0933]]}}, "notes_on_the_results": {"notes": ["Through its 4 S, Zn shares corners with 3 In and 9 Cr. Through its 6 S, In shares edges with 6 Cr, and corners with 6 Zn. Through its 6 S, Cr shares edges with 2 In and 4 Cr, and corners with 6 Zn.", "The formation energy is relative to hcp Zn, tetragonal In, antiferromagnetic bcc Cr and orthorhombic S₈.", "Without a U, the gap in r²SCAN of a compound with moments on an open d shell can be several times too narrow."]}, "run_times": {"relaxation_and_ground_state": ["The learned potential PET-OMat, first guess at the structure, which DFT may not use (14 atoms): 11 s on 4 vCPUs (AMD EPYC).", "r²SCAN single point, 6 runs: from 8 s (14 atoms, 50 k-points, light settings) to 20 s (28 atoms, 25 k-points, spin-polarised, light settings) on 4 vCPUs (AMD EPYC), summing to 86 s.", "r²SCAN single point, 6 runs (spin-polarised): from 7 s (28 atoms, 25 k-points, light settings) to 15 s (28 atoms, 98 k-points) on 16 vCPUs (AMD EPYC), summing to 72 s.", "r²SCAN relaxation (14 atoms, 4×4×4 k-mesh, spin-polarised, 6 steps): 12 s on 16 vCPUs (AMD EPYC).", "r²SCAN single point with band energies, 2 runs (28 atoms, 98 k-points, spin-polarised): 15 s (bands at 3 k-points) and 28 s (bands at 26 k-points) on 16 vCPUs (AMD EPYC).", "Together these used 40 vCPU-minutes."]}}